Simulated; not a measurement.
{"formula": "YZr2N3", "space_group": "I4/mmm", "property": "Bader charges", "method": {"name": "r²SCAN, with Bader's analysis of the density", "program": "our DFT code", "known_error": "In our tests on over 100 crystals, our DFT code's and VASP's mean charges of an element differed by 0.01 e in the median, and by about 0.3 e at most, in perchlorates, where our DFT code's match a calculation with all the electrons."}, "notes": ["A Bader charge is not an oxidation state: in a salt it's usually smaller, and in an alloy it also counts how the atoms share the space.", "Our own script averages the atoms' charges, and gives any maximum of the density on a bond between two like atoms of a non-metal or metalloid to those atoms.", "Electrons between the atoms, as in an electride, count as an atom's unless the density has a maximum there."], "values": {"mean_charges_e": {"Y": 1.87, "Zr": 2.01, "N": -1.96}, "mean_basin_volumes_Å3": {"Y": 12.0, "Zr": 12.0, "N": 13.6}}, "structure": {"cell": {"a": 3.313, "c": 13.997}, "sites": [["Y", "2a", 0, 0, 0], ["Zr", "4e", 0, 0, 0.332], ["N", "2b", 0, 0, 0.5], ["N", "4e", 0, 0, 0.1712]], "relaxed_in": "r²SCAN", "starting_structure": "a calculated one from the Alexandria database"}, "ground_state": {"method": "r²SCAN", "program": "our DFT code", "energy_above_hull_meV_per_atom": 46, "magnetic_order": "none"}, "run_times": {"this_property": ["Our DFT code, r²SCAN single point with Bader charges (6 atoms, 1,125 k-points): 8 s on 4 vCPUs (AMD EPYC)."]}}